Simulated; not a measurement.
{"series": "A molecule breaks one of a surface atom's bonds (the etchant: H₂O; the proton's relay: none; the surface: amorphous SiO₂ with 4.1 F per nm²; the site: 1; the atom's end groups at first: F; the kind of bond: one to the solid; the earlier steps' gas: HF)", "what_changes": "the number of earlier steps on that atom", "about": "These values are gathered from the members' own records, and the series may have further members that aren't given here. A pair of members is compared in the methods that have both. The methods disagree on it if two put it in opposite orders, each by more than any stated margin, and it's otherwise too close to tell if one is within that margin. Signs are counted likewise. A percentage is null where the mean size is within the margin. Agreement between methods doesn't show that they're right.", "quantities": [{"quantity": "the barrier from the lowest earlier minimum on the surface to the saddle, in eV", "methods_and_checks": ["Plane-wave PAW DFT on slabs in VASP 6.6.1, with no zero-point terms. A learned potential proposed the structures, r²SCAN+rVV10 converged them, and any other method is a single point on those. Where 17 saddles from the same search were set against experiments, mostly for small molecules on silicon and metals, r²SCAN+rVV10's energy from the gas was off by 0.38 eV on average (70% of their mean size), and too low in 16. Against seven measured activation energies of eliminations from silanes, halodisilanes and germanes in the gas, r²SCAN+rVV10 with zero-point terms was off by 0.18 eV on average (8%), and missed our mark on the changes between like reactions (0.28 eV off, or about 100% of their mean size). On those molecules ωB97M-V (7%) and CCSD(T) (5%) met our marks. The highest step of one atom's removal didn't predict the measured activation energies of eight whole etches of Si and SiO₂, and missed our mark. Three of those, all by halogens or their atoms, had a stage for which no path to a stable product was found, and the other five were off by 0.8 eV on average (about 80%). These checks, and any counts of repeated searches, are from calculations in our DFT code, another code. The quickest 26 of 28 steps that were searched afresh in both codes had the same sort of outcome, though in one a search found only a part of the path. Their r²SCAN+rVV10 barriers and other energies differed by a mean 0.018 eV (under 2%), and by at most 0.05 eV but for two reaction energies (0.13 and 0.28 eV), whose searches probably found different products. The other 2 weren't compared. RPBE has no dispersion term, so can put a state that dispersion binds, as it does a large adsorbed molecule, far too high. The methods' agreement is therefore also counted without it. A value “on a cluster” is a hybrid's on the slab, corrected to the named method on a cluster that is cut from it, and so isn't independent of that hybrid's."], "members": [{"member": "0, (*O)₃SiF, bond to *O (a back bond)", "note": "Its own record lists a doubt.", "r²SCAN+rVV10": 1.23, "CCSD(T) on a cluster": 1.36, "HSE06-D3(BJ)": 1.22, "rev-vdW-DF2": 1.1, "RPBE": 0.95, "ωB97M-V on a cluster": 1.24}, {"member": "1, (*O)₂SiF₂, bond to *O (a back bond)", "note": "Its own record lists a doubt.", "r²SCAN+rVV10": 1.14, "CCSD(T) on a cluster": 1.33, "HSE06-D3(BJ)": 1.16, "rev-vdW-DF2": 1.05, "RPBE": 1.1, "ωB97M-V on a cluster": 1.22}, {"member": "2, (*O)SiF₃, bond to *O (a back bond)", "note": "Its own record lists a doubt.", "r²SCAN+rVV10": 1.14, "CCSD(T) on a cluster": 1.41, "HSE06-D3(BJ)": 1.25, "rev-vdW-DF2": 1.13, "RPBE": 1.58, "ωB97M-V on a cluster": 1.28}], "agreement": {"margin": 0.03, "all methods but CCSD(T) on a cluster and RPBE and ωB97M-V on a cluster": {"on_each_member's_sign": {"agree": 3, "disagree": 0}, "on_each_pair's_order": {"agree": 1, "disagree": 0, "too_close_to_tell": 2}}, "all methods": {"on_each_member's_sign": {"agree": 3, "disagree": 0}, "on_each_pair's_order": {"agree": 0, "disagree": 2, "too_close_to_tell": 1}}, "HSE06-D3(BJ) against r²SCAN+rVV10": {"on_each_member's_sign": {"agree": 3, "disagree": 0}, "on_each_pair's_order": {"agree": 1, "disagree": 0, "too_close_to_tell": 2}, "mean_difference": 0.04, "mean_absolute_difference_as_percent_of_the_mean_size": 4.0, "mean_absolute_difference_in_changes_between_members_as_percent_of_their_mean_size": 133.3}, "rev-vdW-DF2 against r²SCAN+rVV10": {"on_each_member's_sign": {"agree": 3, "disagree": 0}, "on_each_pair's_order": {"agree": 1, "disagree": 0, "too_close_to_tell": 2}, "mean_difference": -0.0767, "mean_absolute_difference_as_percent_of_the_mean_size": 6.6, "mean_absolute_difference_in_changes_between_members_as_percent_of_their_mean_size": 133.3}, "CCSD(T) on a cluster against r²SCAN+rVV10": {"on_each_member's_sign": {"agree": 3, "disagree": 0}, "on_each_pair's_order": {"agree": 0, "disagree": 1, "too_close_to_tell": 2}, "mean_difference": 0.197, "mean_absolute_difference_as_percent_of_the_mean_size": 16.8, "mean_absolute_difference_in_changes_between_members_as_percent_of_their_mean_size": 155.6}, "RPBE against r²SCAN+rVV10": {"on_each_member's_sign": {"agree": 3, "disagree": 0}, "on_each_pair's_order": {"agree": 0, "disagree": 2, "too_close_to_tell": 1}, "mean_difference": 0.04, "mean_absolute_difference_as_percent_of_the_mean_size": 21.7, "mean_absolute_difference_in_changes_between_members_as_percent_of_their_mean_size": 800.0}, "ωB97M-V on a cluster against r²SCAN+rVV10": {"on_each_member's_sign": {"agree": 3, "disagree": 0}, "on_each_pair's_order": {"agree": 0, "disagree": 1, "too_close_to_tell": 2}, "mean_difference": 0.0767, "mean_absolute_difference_as_percent_of_the_mean_size": 6.6, "mean_absolute_difference_in_changes_between_members_as_percent_of_their_mean_size": 144.4}}}, {"quantity": "the largest rise on the whole way from the reactants to the products, any desorption included, in eV", "methods_and_checks": ["Plane-wave PAW DFT on slabs in VASP 6.6.1, with no zero-point terms. A learned potential proposed the structures, r²SCAN+rVV10 converged them, and any other method is a single point on those. Where 17 saddles from the same search were set against experiments, mostly for small molecules on silicon and metals, r²SCAN+rVV10's energy from the gas was off by 0.38 eV on average (70% of their mean size), and too low in 16. Against seven measured activation energies of eliminations from silanes, halodisilanes and germanes in the gas, r²SCAN+rVV10 with zero-point terms was off by 0.18 eV on average (8%), and missed our mark on the changes between like reactions (0.28 eV off, or about 100% of their mean size). On those molecules ωB97M-V (7%) and CCSD(T) (5%) met our marks. The highest step of one atom's removal didn't predict the measured activation energies of eight whole etches of Si and SiO₂, and missed our mark. Three of those, all by halogens or their atoms, had a stage for which no path to a stable product was found, and the other five were off by 0.8 eV on average (about 80%). These checks, and any counts of repeated searches, are from calculations in our DFT code, another code. The quickest 26 of 28 steps that were searched afresh in both codes had the same sort of outcome, though in one a search found only a part of the path. Their r²SCAN+rVV10 barriers and other energies differed by a mean 0.018 eV (under 2%), and by at most 0.05 eV but for two reaction energies (0.13 and 0.28 eV), whose searches probably found different products. The other 2 weren't compared. RPBE has no dispersion term, so can put a state that dispersion binds, as it does a large adsorbed molecule, far too high. The methods' agreement is therefore also counted without it. A value “on a cluster” is a hybrid's on the slab, corrected to the named method on a cluster that is cut from it, and so isn't independent of that hybrid's."], "members": [{"member": "0, (*O)₃SiF, bond to *O (a back bond)", "note": "Its own record lists a doubt.", "r²SCAN+rVV10": 1.23, "CCSD(T) on a cluster": 1.36, "HSE06-D3(BJ)": 1.22, "rev-vdW-DF2": 1.1, "RPBE": 1.2, "ωB97M-V on a cluster": 1.24}, {"member": "1, (*O)₂SiF₂, bond to *O (a back bond)", "note": "Its own record lists a doubt.", "r²SCAN+rVV10": 1.14, "CCSD(T) on a cluster": 1.33, "HSE06-D3(BJ)": 1.16, "rev-vdW-DF2": 1.05, "RPBE": 1.1, "ωB97M-V on a cluster": 1.22}, {"member": "2, (*O)SiF₃, bond to *O (a back bond)", "note": "Its own record lists a doubt.", "r²SCAN+rVV10": 1.14, "CCSD(T) on a cluster": 1.41, "HSE06-D3(BJ)": 1.25, "rev-vdW-DF2": 1.13, "RPBE": 1.58, "ωB97M-V on a cluster": 1.28}], "agreement": {"margin": 0.03, "all methods but CCSD(T) on a cluster and RPBE and ωB97M-V on a cluster": {"on_each_member's_sign": {"agree": 3, "disagree": 0}, "on_each_pair's_order": {"agree": 1, "disagree": 0, "too_close_to_tell": 2}}, "all methods": {"on_each_member's_sign": {"agree": 3, "disagree": 0}, "on_each_pair's_order": {"agree": 0, "disagree": 1, "too_close_to_tell": 2}}, "HSE06-D3(BJ) against r²SCAN+rVV10": {"on_each_member's_sign": {"agree": 3, "disagree": 0}, "on_each_pair's_order": {"agree": 1, "disagree": 0, "too_close_to_tell": 2}, "mean_difference": 0.04, "mean_absolute_difference_as_percent_of_the_mean_size": 4.0, "mean_absolute_difference_in_changes_between_members_as_percent_of_their_mean_size": 133.3}, "rev-vdW-DF2 against r²SCAN+rVV10": {"on_each_member's_sign": {"agree": 3, "disagree": 0}, "on_each_pair's_order": {"agree": 1, "disagree": 0, "too_close_to_tell": 2}, "mean_difference": -0.0767, "mean_absolute_difference_as_percent_of_the_mean_size": 6.6, "mean_absolute_difference_in_changes_between_members_as_percent_of_their_mean_size": 133.3}, "CCSD(T) on a cluster against r²SCAN+rVV10": {"on_each_member's_sign": {"agree": 3, "disagree": 0}, "on_each_pair's_order": {"agree": 0, "disagree": 1, "too_close_to_tell": 2}, "mean_difference": 0.197, "mean_absolute_difference_as_percent_of_the_mean_size": 16.8, "mean_absolute_difference_in_changes_between_members_as_percent_of_their_mean_size": 155.6}, "RPBE against r²SCAN+rVV10": {"on_each_member's_sign": {"agree": 3, "disagree": 0}, "on_each_pair's_order": {"agree": 1, "disagree": 1, "too_close_to_tell": 1}, "mean_difference": 0.123, "mean_absolute_difference_as_percent_of_the_mean_size": 14.5, "mean_absolute_difference_in_changes_between_members_as_percent_of_their_mean_size": 533.3}, "ωB97M-V on a cluster against r²SCAN+rVV10": {"on_each_member's_sign": {"agree": 3, "disagree": 0}, "on_each_pair's_order": {"agree": 0, "disagree": 1, "too_close_to_tell": 2}, "mean_difference": 0.0767, "mean_absolute_difference_as_percent_of_the_mean_size": 6.6, "mean_absolute_difference_in_changes_between_members_as_percent_of_their_mean_size": 144.4}}}, {"quantity": "the saddle's energy from the gas, in eV", "methods_and_checks": ["Plane-wave PAW DFT on slabs in VASP 6.6.1, with no zero-point terms. A learned potential proposed the structures, r²SCAN+rVV10 converged them, and any other method is a single point on those. Where 17 saddles from the same search were set against experiments, mostly for small molecules on silicon and metals, r²SCAN+rVV10's energy from the gas was off by 0.38 eV on average (70% of their mean size), and too low in 16. Against seven measured activation energies of eliminations from silanes, halodisilanes and germanes in the gas, r²SCAN+rVV10 with zero-point terms was off by 0.18 eV on average (8%), and missed our mark on the changes between like reactions (0.28 eV off, or about 100% of their mean size). On those molecules ωB97M-V (7%) and CCSD(T) (5%) met our marks. The highest step of one atom's removal didn't predict the measured activation energies of eight whole etches of Si and SiO₂, and missed our mark. Three of those, all by halogens or their atoms, had a stage for which no path to a stable product was found, and the other five were off by 0.8 eV on average (about 80%). These checks, and any counts of repeated searches, are from calculations in our DFT code, another code. The quickest 26 of 28 steps that were searched afresh in both codes had the same sort of outcome, though in one a search found only a part of the path. Their r²SCAN+rVV10 barriers and other energies differed by a mean 0.018 eV (under 2%), and by at most 0.05 eV but for two reaction energies (0.13 and 0.28 eV), whose searches probably found different products. The other 2 weren't compared. RPBE has no dispersion term, so can put a state that dispersion binds, as it does a large adsorbed molecule, far too high. The methods' agreement is therefore also counted without it. A value “on a cluster” is a hybrid's on the slab, corrected to the named method on a cluster that is cut from it, and so isn't independent of that hybrid's."], "members": [{"member": "0, (*O)₃SiF, bond to *O (a back bond)", "note": "Its own record lists a doubt.", "r²SCAN+rVV10": 0.89, "CCSD(T) on a cluster": 1.12, "HSE06-D3(BJ)": 0.97, "rev-vdW-DF2": 0.86, "RPBE": 1.2, "ωB97M-V on a cluster": 0.99}, {"member": "1, (*O)₂SiF₂, bond to *O (a back bond)", "note": "Its own record lists a doubt.", "r²SCAN+rVV10": 0.64, "CCSD(T) on a cluster": 0.94, "HSE06-D3(BJ)": 0.76, "rev-vdW-DF2": 0.65, "RPBE": 1.1, "ωB97M-V on a cluster": 0.8}, {"member": "2, (*O)SiF₃, bond to *O (a back bond)", "note": "Its own record lists a doubt.", "r²SCAN+rVV10": 0.55, "CCSD(T) on a cluster": 0.86, "HSE06-D3(BJ)": 0.69, "rev-vdW-DF2": 0.56, "RPBE": 1.2, "ωB97M-V on a cluster": 0.73}], "agreement": {"margin": 0.03, "all methods but CCSD(T) on a cluster and RPBE and ωB97M-V on a cluster": {"on_each_member's_sign": {"agree": 3, "disagree": 0}, "on_each_pair's_order": {"agree": 3, "disagree": 0}}, "all methods": {"on_each_member's_sign": {"agree": 3, "disagree": 0}, "on_each_pair's_order": {"agree": 1, "disagree": 1, "too_close_to_tell": 1}}, "HSE06-D3(BJ) against r²SCAN+rVV10": {"on_each_member's_sign": {"agree": 3, "disagree": 0}, "on_each_pair's_order": {"agree": 3, "disagree": 0}, "mean_difference": 0.113, "mean_absolute_difference_as_percent_of_the_mean_size": 16.3, "mean_absolute_difference_in_changes_between_members_as_percent_of_their_mean_size": 17.6}, "rev-vdW-DF2 against r²SCAN+rVV10": {"on_each_member's_sign": {"agree": 3, "disagree": 0}, "on_each_pair's_order": {"agree": 3, "disagree": 0}, "mean_difference": -0.00333, "mean_absolute_difference_as_percent_of_the_mean_size": 2.4, "mean_absolute_difference_in_changes_between_members_as_percent_of_their_mean_size": 11.8}, "CCSD(T) on a cluster against r²SCAN+rVV10": {"on_each_member's_sign": {"agree": 3, "disagree": 0}, "on_each_pair's_order": {"agree": 3, "disagree": 0}, "mean_difference": 0.28, "mean_absolute_difference_as_percent_of_the_mean_size": 40.4, "mean_absolute_difference_in_changes_between_members_as_percent_of_their_mean_size": 23.5}, "RPBE against r²SCAN+rVV10": {"on_each_member's_sign": {"agree": 3, "disagree": 0}, "on_each_pair's_order": {"agree": 1, "disagree": 1, "too_close_to_tell": 1}, "mean_difference": 0.473, "mean_absolute_difference_as_percent_of_the_mean_size": 68.3, "mean_absolute_difference_in_changes_between_members_as_percent_of_their_mean_size": 100.0}, "ωB97M-V on a cluster against r²SCAN+rVV10": {"on_each_member's_sign": {"agree": 3, "disagree": 0}, "on_each_pair's_order": {"agree": 3, "disagree": 0}, "mean_difference": 0.147, "mean_absolute_difference_as_percent_of_the_mean_size": 21.2, "mean_absolute_difference_in_changes_between_members_as_percent_of_their_mean_size": 23.5}}}, {"quantity": "the adsorption energy, in eV", "methods_and_checks": ["Plane-wave PAW DFT on slabs in VASP 6.6.1, with no zero-point terms. A learned potential proposed the structures, r²SCAN+rVV10 converged them, and any other method is a single point on those. Where 17 saddles from the same search were set against experiments, mostly for small molecules on silicon and metals, r²SCAN+rVV10's energy from the gas was off by 0.38 eV on average (70% of their mean size), and too low in 16. Against seven measured activation energies of eliminations from silanes, halodisilanes and germanes in the gas, r²SCAN+rVV10 with zero-point terms was off by 0.18 eV on average (8%), and missed our mark on the changes between like reactions (0.28 eV off, or about 100% of their mean size). On those molecules ωB97M-V (7%) and CCSD(T) (5%) met our marks. The highest step of one atom's removal didn't predict the measured activation energies of eight whole etches of Si and SiO₂, and missed our mark. Three of those, all by halogens or their atoms, had a stage for which no path to a stable product was found, and the other five were off by 0.8 eV on average (about 80%). These checks, and any counts of repeated searches, are from calculations in our DFT code, another code. The quickest 26 of 28 steps that were searched afresh in both codes had the same sort of outcome, though in one a search found only a part of the path. Their r²SCAN+rVV10 barriers and other energies differed by a mean 0.018 eV (under 2%), and by at most 0.05 eV but for two reaction energies (0.13 and 0.28 eV), whose searches probably found different products. The other 2 weren't compared. RPBE has no dispersion term, so can put a state that dispersion binds, as it does a large adsorbed molecule, far too high. The methods' agreement is therefore also counted without it. A value “on a cluster” is a hybrid's on the slab, corrected to the named method on a cluster that is cut from it, and so isn't independent of that hybrid's."], "members": [{"member": "0, (*O)₃SiF, bond to *O (a back bond)", "note": "Its own record lists a doubt.", "r²SCAN+rVV10": -0.34, "CCSD(T) on a cluster": -0.24, "HSE06-D3(BJ)": -0.25, "rev-vdW-DF2": -0.25, "RPBE": 0.25, "ωB97M-V on a cluster": -0.25}, {"member": "1, (*O)₂SiF₂, bond to *O (a back bond)", "note": "Its own record lists a doubt.", "r²SCAN+rVV10": -0.49, "CCSD(T) on a cluster": -0.4, "HSE06-D3(BJ)": -0.41, "rev-vdW-DF2": -0.4, "RPBE": 0.01, "ωB97M-V on a cluster": -0.43}, {"member": "2, (*O)SiF₃, bond to *O (a back bond)", "note": "Its own record lists a doubt.", "r²SCAN+rVV10": -0.59, "CCSD(T) on a cluster": -0.55, "HSE06-D3(BJ)": -0.56, "rev-vdW-DF2": -0.57, "RPBE": -0.37, "ωB97M-V on a cluster": -0.55}], "agreement": {"margin": 0.03, "all methods but CCSD(T) on a cluster and RPBE and ωB97M-V on a cluster": {"on_each_member's_sign": {"agree": 3, "disagree": 0}, "on_each_pair's_order": {"agree": 3, "disagree": 0}}, "all methods": {"on_each_member's_sign": {"agree": 1, "disagree": 1, "too_close_to_tell": 1}, "on_each_pair's_order": {"agree": 3, "disagree": 0}}, "HSE06-D3(BJ) against r²SCAN+rVV10": {"on_each_member's_sign": {"agree": 3, "disagree": 0}, "on_each_pair's_order": {"agree": 3, "disagree": 0}, "mean_difference": 0.0667, "mean_absolute_difference_as_percent_of_the_mean_size": 14.1, "mean_absolute_difference_in_changes_between_members_as_percent_of_their_mean_size": 24.0}, "rev-vdW-DF2 against r²SCAN+rVV10": {"on_each_member's_sign": {"agree": 3, "disagree": 0}, "on_each_pair's_order": {"agree": 3, "disagree": 0}, "mean_difference": 0.0667, "mean_absolute_difference_as_percent_of_the_mean_size": 14.1, "mean_absolute_difference_in_changes_between_members_as_percent_of_their_mean_size": 28.0}, "CCSD(T) on a cluster against r²SCAN+rVV10": {"on_each_member's_sign": {"agree": 3, "disagree": 0}, "on_each_pair's_order": {"agree": 3, "disagree": 0}, "mean_difference": 0.0767, "mean_absolute_difference_as_percent_of_the_mean_size": 16.2, "mean_absolute_difference_in_changes_between_members_as_percent_of_their_mean_size": 24.0}, "RPBE against r²SCAN+rVV10": {"on_each_member's_sign": {"agree": 1, "disagree": 1, "too_close_to_tell": 1}, "on_each_pair's_order": {"agree": 3, "disagree": 0}, "mean_difference": 0.437, "mean_absolute_difference_as_percent_of_the_mean_size": 92.3, "mean_absolute_difference_in_changes_between_members_as_percent_of_their_mean_size": 148.0}, "ωB97M-V on a cluster against r²SCAN+rVV10": {"on_each_member's_sign": {"agree": 3, "disagree": 0}, "on_each_pair's_order": {"agree": 3, "disagree": 0}, "mean_difference": 0.0633, "mean_absolute_difference_as_percent_of_the_mean_size": 13.4, "mean_absolute_difference_in_changes_between_members_as_percent_of_their_mean_size": 20.0}}}, {"quantity": "the reaction energy, in eV", "methods_and_checks": ["Plane-wave PAW DFT on slabs in VASP 6.6.1, with no zero-point terms. A learned potential proposed the structures, r²SCAN+rVV10 converged them, and any other method is a single point on those. Where 17 saddles from the same search were set against experiments, mostly for small molecules on silicon and metals, r²SCAN+rVV10's energy from the gas was off by 0.38 eV on average (70% of their mean size), and too low in 16. Against seven measured activation energies of eliminations from silanes, halodisilanes and germanes in the gas, r²SCAN+rVV10 with zero-point terms was off by 0.18 eV on average (8%), and missed our mark on the changes between like reactions (0.28 eV off, or about 100% of their mean size). On those molecules ωB97M-V (7%) and CCSD(T) (5%) met our marks. The highest step of one atom's removal didn't predict the measured activation energies of eight whole etches of Si and SiO₂, and missed our mark. Three of those, all by halogens or their atoms, had a stage for which no path to a stable product was found, and the other five were off by 0.8 eV on average (about 80%). These checks, and any counts of repeated searches, are from calculations in our DFT code, another code. The quickest 26 of 28 steps that were searched afresh in both codes had the same sort of outcome, though in one a search found only a part of the path. Their r²SCAN+rVV10 barriers and other energies differed by a mean 0.018 eV (under 2%), and by at most 0.05 eV but for two reaction energies (0.13 and 0.28 eV), whose searches probably found different products. The other 2 weren't compared. RPBE has no dispersion term, so can put a state that dispersion binds, as it does a large adsorbed molecule, far too high. The methods' agreement is therefore also counted without it. A value “on a cluster” is a hybrid's on the slab, corrected to the named method on a cluster that is cut from it, and so isn't independent of that hybrid's."], "members": [{"member": "0, (*O)₃SiF, bond to *O (a back bond)", "note": "Its own record lists a doubt.", "r²SCAN+rVV10": -1.02, "CCSD(T) on a cluster": -0.97, "HSE06-D3(BJ)": -1.03, "rev-vdW-DF2": -0.96, "RPBE": -0.86, "ωB97M-V on a cluster": -1.02}, {"member": "1, (*O)₂SiF₂, bond to *O (a back bond)", "note": "Its own record lists a doubt. It's to the lowest product found. The path's own is -0.43 eV in r²SCAN+rVV10. r²SCAN+rVV10 chose that product, and in RPBE the record's other one is lower.", "r²SCAN+rVV10": -0.5, "HSE06-D3(BJ)": -0.43, "rev-vdW-DF2": -0.42, "RPBE": 0.04}, {"member": "2, (*O)SiF₃, bond to *O (a back bond)", "note": "Its own record lists a doubt.", "r²SCAN+rVV10": 0.31, "CCSD(T) on a cluster": 0.38, "HSE06-D3(BJ)": 0.34, "rev-vdW-DF2": 0.22, "RPBE": -0.26, "ωB97M-V on a cluster": 0.34}], "agreement": {"margin": 0.03, "all methods but CCSD(T) on a cluster and RPBE and ωB97M-V on a cluster": {"on_each_member's_sign": {"agree": 3, "disagree": 0}, "on_each_pair's_order": {"agree": 3, "disagree": 0}}, "all methods": {"on_each_member's_sign": {"agree": 1, "disagree": 2}, "on_each_pair's_order": {"agree": 2, "disagree": 1}}, "HSE06-D3(BJ) against r²SCAN+rVV10": {"on_each_member's_sign": {"agree": 3, "disagree": 0}, "on_each_pair's_order": {"agree": 3, "disagree": 0}, "mean_difference": 0.03, "mean_absolute_difference_as_percent_of_the_mean_size": 6.0, "mean_absolute_difference_in_changes_between_members_as_percent_of_their_mean_size": 6.0}, "rev-vdW-DF2 against r²SCAN+rVV10": {"on_each_member's_sign": {"agree": 3, "disagree": 0}, "on_each_pair's_order": {"agree": 3, "disagree": 0}, "mean_difference": 0.0167, "mean_absolute_difference_as_percent_of_the_mean_size": 12.6, "mean_absolute_difference_in_changes_between_members_as_percent_of_their_mean_size": 12.8}, "RPBE against r²SCAN+rVV10": {"on_each_member's_sign": {"agree": 1, "disagree": 2}, "on_each_pair's_order": {"agree": 2, "disagree": 1}, "mean_difference": 0.0433, "mean_absolute_difference_as_percent_of_the_mean_size": 69.4, "mean_absolute_difference_in_changes_between_members_as_percent_of_their_mean_size": 83.5}, "CCSD(T) on a cluster against r²SCAN+rVV10": {"on_each_member's_sign": {"agree": 2, "disagree": 0}, "on_each_pair's_order": {"agree": 1, "disagree": 0}, "mean_difference": 0.06, "mean_absolute_difference_as_percent_of_the_mean_size": 9.0, "mean_absolute_difference_in_changes_between_members_as_percent_of_their_mean_size": 1.5}, "ωB97M-V on a cluster against r²SCAN+rVV10": {"on_each_member's_sign": {"agree": 2, "disagree": 0}, "on_each_pair's_order": {"agree": 1, "disagree": 0}, "mean_difference": 0.015, "mean_absolute_difference_as_percent_of_the_mean_size": 2.3, "mean_absolute_difference_in_changes_between_members_as_percent_of_their_mean_size": 2.3}}}]}